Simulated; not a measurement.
{"formula": "Na2Se", "space_group": "Fm-3m", "property": "point defect", "of": {"defect": "interstitial Na"}, "method": {"name": "HSE06 supercell at one k-point, with the atoms held where r²SCAN+rVV10 left them after a search in PBEsol, and corrected for its size", "program": "VASP 6.6.1, with our DFT code for the band gap and the permittivities, and pydefect 0.10.1 for the correction"}, "notes": ["Charges from +1 to −1 were calculated, in a supercell of 48 atoms whose images lie 11.7 Å apart. There, at one mean-value k-point, away from Γ, VASP relaxed four defect structures with PBEsol, and then, with r²SCAN+rVV10, the best at each charge that the defect held. A relaxation stops, often at its first step in the second functional, once it is predicted to gain under 4 meV more in the first or 8 meV in the second, and that gain is counted. One that runs out of steps may have up to 50 meV left. The size correction (after Kumagai and Oba) uses a static permittivity of 6.3.", "Only the nearest neighbours are listed, so longer bonds may be left out.", "The remaining notes are on the crystal's structure and ground state.", "The gap in r²SCAN+rVV10 is typically 20 to 30% too narrow, by our tests."], "caution": "Some of these results are doubtful; see the notes after them.", "structure": {"cell": {"a": 6.751}, "sites": [["Na", "8c", 0.25, 0.25, 0.25], ["Se", "4a", 0, 0, 0]], "relaxed_in": "r²SCAN+rVV10", "starting_structure": "a measured one from the Crystallography Open Database"}, "values": {"host_band_gap_eV": 3.04, "stable_charges": [1, 0], "transition_levels": [{"charges": "+1/0", "above_valence_band_eV": 2.96, "below_conduction_band_eV": 0.09, "kind": "shallow donor"}]}, "ground_state": {"method": "r²SCAN+rVV10", "program": "our DFT code", "energy_above_hull_meV_per_atom": 0, "magnetic_order": "none"}, "notes_on_the_results": {"notes": ["VASP then ran HSE06 on two of the defect's structures and on the perfect cell, with the atoms held. Those are the states that were stable in r²SCAN or might become so, and the hybrid hasn't tested any other charge. The valence-band top is the perfect cell's highest level, moved by r²SCAN's step from its k-point to the true top, and the gap of 3.0 eV is HSE06's by our DFT code.", "As the Fermi level rises through the gap, the defect's charge goes from +1 to 0. (+1/0) is shallow: no deeper state of its electron was found, and a hydrogen-like model with a calculated band mass of 0.26 free-electron masses binds it by roughly 0.089 eV. No negative state was found to be stable in the gap.", "Counting from the valence-band top, the study from r²SCAN+rVV10's energies, in the same gap, has (+1/0) shallow, about 0.089 eV from the conduction-band bottom by a hydrogen-like model.", "At a charge of +1, it has 8 Na at 3.07 Å and 6 Se at 3.25 Å.", "In HSE06 some of the charge is in a band at a charge of 0, so that state is left out.", "These further numbers aren't settled. A state at a charge of 0 isn't counted, since some of the charge is in a band. If it is counted, then by HSE06's own states, at +1 and 0, (+1/0) lies 0.20 eV inside the conduction band. The energy of so spread an electron depends on the cell. At its one k-point, the perfect crystal's lowest empty level lies 0.61 eV above the conduction-band bottom, and the electron gains up to 0.11 eV by exchange with itself.", "A shallow level's depth isn't the hybrid's own, since the model takes its mass and permittivity from the study in r²SCAN. HSE06 often makes so wide a gap too narrow, by a few tenths of an eV or, in the widest, by over 2 eV, so levels may lie further from one edge or both than is given, and one just inside the true gap may be missed.", "The remaining notes are on the crystal's structure and ground state.", "Learned potentials relaxed some other structures of this formula and put them higher, and DFT didn't calculate them, so one may still be lower."], "on_the_method": {"known_error": "This sort of defect wasn't checked systematically, but donors' levels deeper than 0.1 eV were 0.3 eV from measured ones on average, and anion vacancies' 0.5 eV."}}, "run_times": {"this_property": ["Our DFT code, r²SCAN single point, 2 runs (3 atoms): 4 s (5×5×5 k-mesh) and 5 s (8×8×8 k-mesh) on 4 vCPUs (AMD EPYC).", "Our DFT code, r²SCAN single point with band energies, 2 runs (3 atoms, 5×5×5 k-mesh): 5 s (bands at 9 k-points) and 6 s (bands at 47 k-points) on 4 vCPUs (AMD EPYC).", "Our DFT code, HSE06 single point with band energies (3 atoms, 5×5×5 k-mesh, bands at 1 k-point): 8 s on 16 vCPUs (AMD EPYC).", "Our DFT code, r²SCAN single point with band energies (3 atoms, 6×6×6 k-mesh, bands at 4 k-points): 6 s on 4 vCPUs (AMD EPYC).", "Our DFT code, r²SCAN DFPT Γ-point phonons, permittivity and Born charges with their ground state (3 atoms, 6×6×6 k-mesh, further k-points of its own for the field's response): 21 s on 4 vCPUs (AMD EPYC).", "pydefect, finite-size charge corrections, 5 runs: 2 s each on 4 vCPUs (AMD EPYC), summing to 10 s.", "Its runs, timed or not, include those on the perfect crystal, and the semilocal search for the defect's structures."]}}